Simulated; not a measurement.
{"reaction": "Be(OtBu)2 → Be(OtBu) + OtBu", "what": "Loss of OtBu from bis(tert-butoxo)beryllium as a radical, in the gas", "ligands": {"OtBu": "tert-butoxo"}, "about": "Each species is calculated as one uncharged molecule in vacuum, in its lowest form found, whatever its form in a real solid, liquid or vapour. Molecules are chosen to fill series, and some have never been made.", "series": ["Loss of OtBu from M(OtBu)2 as a radical, in the gas", "Loss of X from BeX2 as a radical, in the gas"], "method": {"program": "The DFT code, in Gaussian basis sets, with all electrons and scalar relativity (X2C).", "structures": "Shapes, conformers and spins were searched with the learned potential OrbMol-v2. The lowest few of each spin were then relaxed in PBE0-D3(BJ), which also gave the harmonic vibrations. That used x2c-TZVPPall on C and H, and the energies' basis on other atoms.", "energies": "Single points on those structures, each with a search for lower electronic states, in x2c-TZVPPall (quadruple zeta from K on) with added diffuse functions, and with no counterpoise correction. Open shells are unrestricted, and so is a singlet where that lowers it. Each species has the spin that is lowest in ωB97M-V, which is the main method. ωB97M(2) is a double hybrid.", "CCSD(T)": "On restricted Hartree–Fock orbitals, in x2c-TZVPPall, plus MP2's change on going to x2c-QZVPPall with added diffuse functions. Hf to Hg instead have cc-pwCVTZ-PP and cc-pwCVQZ-PP, with core potentials. The valence is correlated, with any shells just under it, and the rest is frozen. It isn't extrapolated to a complete basis.", "thermal_terms": "An ideal gas at 1 bar, of rigid rotors with PBE0-D3(BJ)'s unscaled harmonic vibrations. The entropy of modes under about 100 cm⁻¹ is damped by Grimme's formula. Only one conformer counts, so entropies and free energies of floppy molecules are rough. All the methods share these terms, and the spin–orbit shift.", "charges_and_bond_orders": "Intrinsic charges and spin populations come from the DFT code's own form of intrinsic atomic orbitals, and bond orders are Wiberg–Mayer indices in similar orbitals.", "spin_orbit_coupling": "Only degenerate radicals' first-order lowering is counted, from their PBE0 orbitals, or for a free atom from the DFT code's built-in PBE atom."}, "check_against_measurements": "This reaction counts as unchecked, as the check had too few cases like it. On 36 measured main-group bond enthalpies (nearly all to H, halogens or alkyls, and none of them to Ga or In), ωB97M-V is off by a mean of 10 kJ/mol (3.1%), and passes the marks that were set beforehand.", "check_of_the_search": "Of 139 random reactions that were searched again, with 2.5 times the effort and other random starts, 0 of 263 species and 2 of 32 saddles came out over 4 kJ/mol lower. The largest fall in a barrier was 41 kJ/mol (13%). The reaction enthalpies moved by a mean of 0.1 kJ/mol (0.04%). That leaves out 1 whose repeat hadn't ended.", "products_less_reactants": {"enthalpy_at_298_K_kJ_per_mol": {"ωB97M-V": 525.1, "PBE0-D3(BJ)": 493.1, "r²SCAN-D4": 486.7, "ωB97M(2)": 512.6, "CCSD(T)": 525.6}, "agreement": "The 5 values agree on its sign. They span 39 kJ/mol, or 7% of ωB97M-V's.", "its_parts_kJ_per_mol": {"ωB97M-V electronic energy": 536.2, "spin–orbit shift": -0.8, "PBE0-D3(BJ) zero-point energy": -11.7, "heating to 298 K": 1.3}, "PBE0-D3(BJ)_entropy_at_298_K_J_per_mol_K": 166, "ωB97M-V_Gibbs_energy_at_1_bar_kJ_per_mol": {"298 K": 476, "500 K": 439, "700 K": 403}, "D3(BJ)_dispersion's_part_of_PBE0's_value_kJ_per_mol": 7.4}, "the_broken_bond_in_PBE0-D3(BJ)": {"ligand": "OtBu", "distances_Å": {"Be–O": 1.416}, "bond_order": 0.44, "relaxed_force_constant_N_per_m": 404, "ligand's_intrinsic_charge_e": -0.83, "ligand's_Bader_charge_e": -0.86, "electronic_energy_to_part_the_unrelaxed_fragments_kJ_per_mol": 514, "their_relaxation_afterwards_kJ_per_mol": {"the rest": -6, "the ligand": -5}}, "ceilings_on_the_rate": {"method": "A rough ceiling, as no path was searched: the equilibrium constant, times the rate at which the two products would rejoin if every collision of hard spheres 5 Å across did so, and at most kT/h. A barrier to rejoining, a change of spin or the need to line up makes the real rate lower, perhaps by powers of ten. It's the forward rate alone, in the high-pressure limit, so a small molecule at a reactor's pressure can be far slower, and a surface far faster. The rates aren't checked against measurements, and an error of 10 kJ/mol changes one 8-fold at 300 °C. The methods share their entropies, whose error can be tenfold too, and isn't in the spread.", "200 °C": {"log10_of_the_rate_per_s": {"ωB97M-V": -39.2, "PBE0-D3(BJ)": -35.7, "r²SCAN-D4": -35.0, "ωB97M(2)": -37.8, "CCSD(T)": -39.3}, "spread_across_methods_in_powers_of_ten": 4.3, "in_ωB97M-V": {"set_by": "the products' parting", "ΔH_kJ_per_mol": 524, "log10_of_the_prefactor_of_exp(−ΔH/RT)_per_s": 18.6}}, "300 °C": {"log10_of_the_rate_per_s": {"ωB97M-V": -29.1, "PBE0-D3(BJ)": -26.1, "r²SCAN-D4": -25.6, "ωB97M(2)": -27.9, "CCSD(T)": -29.1}, "spread_across_methods_in_powers_of_ten": 3.5, "in_ωB97M-V": {"set_by": "the products' parting", "ΔH_kJ_per_mol": 523, "log10_of_the_prefactor_of_exp(−ΔH/RT)_per_s": 18.6}}, "400 °C": {"log10_of_the_rate_per_s": {"ωB97M-V": -21.9, "PBE0-D3(BJ)": -19.4, "r²SCAN-D4": -18.9, "ωB97M(2)": -20.9, "CCSD(T)": -22.0}, "spread_across_methods_in_powers_of_ten": 3.0, "in_ωB97M-V": {"set_by": "the products' parting", "ΔH_kJ_per_mol": 522, "log10_of_the_prefactor_of_exp(−ΔH/RT)_per_s": 18.6}}}, "species": [{"species": "Be(OtBu)2", "name": "bis(tert-butoxo)beryllium", "formula": "C8H18BeO2", "spin": "singlet", "starts_relaxed": {"by the learned potential": 32, "by DFT, until clearly higher": 3}, "in_PBE0-D3(BJ)": {"bonds_to_the_centre": [{"ligand": "OtBu", "count": 2, "distances_Å": {"Be–O": 1.416}, "bond_order": 0.44, "relaxed_force_constant_N_per_m": 404, "ligand's_intrinsic_charge_e": -0.83}], "angles_degrees": {"O–Be–O": [177]}, "centre's_charge_e": {"intrinsic": 1.65, "Bader": 1.72}, "dipole_moment_D": 1.3, "highest_filled_level_eV": -7.62, "orbital_gap_eV": 7.27, "zero_point_energy_kJ_per_mol": 666.1, "entropy_at_298_K_J_per_mol_K": 503, "strongest_harmonic_infrared_bands_[cm⁻¹,km/mol]": [[1233, 186], [1267, 119], [1388, 100], [1552, 1093], [3135, 190]], "atoms_Å": "Be 0.000 0.000 0.000; C -2.759 1.904 -0.735; C -1.345 2.265 -0.302; C -1.376 3.397 0.714; C -0.506 2.662 -1.511; O -0.768 1.146 0.322; H -2.738 1.085 -1.458; H -3.344 1.584 0.128; H -3.260 2.757 -1.197; H -1.951 3.095 1.591; H -1.831 4.294 0.290; H -0.362 3.641 1.037; H -0.920 3.539 -2.011; H -0.474 1.844 -2.237; H 0.515 2.893 -1.202; C 2.765 -0.426 -1.262; C 2.017 -1.597 -0.636; C 2.746 -2.085 0.609; C 1.873 -2.730 -1.641; O 0.725 -1.188 -0.262; H 3.771 -0.716 -1.572; H 2.857 0.394 -0.545; H 2.230 -0.062 -2.142; H 2.841 -1.275 1.335; H 3.746 -2.448 0.364; H 2.185 -2.897 1.074; H 1.308 -3.551 -1.198; H 2.849 -3.106 -1.953; H 1.335 -2.383 -2.526"}}, {"species": "Be(OtBu)", "name": "(tert-butoxo)beryllium", "formula": "C4H9BeO", "spin": "doublet", "⟨S²⟩_in_ωB97M-V": 0.751, "starts_relaxed": {"by the learned potential": 24, "by DFT, until clearly higher": 1}, "in_PBE0-D3(BJ)": {"bonds_to_the_centre": [{"ligand": "OtBu", "count": 1, "distances_Å": {"Be–O": 1.375}, "bond_order": 0.41, "relaxed_force_constant_N_per_m": 601, "ligand's_intrinsic_charge_e": -0.93}], "centre's_charge_e": {"intrinsic": 0.93, "Bader": 0.88}, "centre's_intrinsic_spin_population": 0.93, "dipole_moment_D": 1.43, "highest_filled_level_eV": -5.58, "orbital_gap_eV": 4.16, "zero_point_energy_kJ_per_mol": 333.2, "entropy_at_298_K_J_per_mol_K": 347, "strongest_harmonic_infrared_bands_[cm⁻¹,km/mol]": [[1228, 33], [1389, 49], [1452, 479], [3050, 46], [3137, 132]], "atoms_Å": "Be 0.000 0.000 0.000; C -1.029 0.027 -3.403; C 0.107 0.731 -2.673; C -0.047 2.242 -2.776; C 1.453 0.292 -3.231; O 0.051 0.373 -1.322; H -0.928 -1.054 -3.303; H -1.990 0.326 -2.982; H -1.022 0.280 -4.465; H -1.002 2.554 -2.351; H -0.009 2.565 -3.818; H 0.754 2.741 -2.229; H 1.539 0.553 -4.287; H 1.569 -0.788 -3.130; H 2.264 0.779 -2.686"}}, {"species": "OtBu", "name": "tert-butoxyl radical", "formula": "C4H9O", "smiles": "CC(C)(C)[O]", "spin": "doublet", "⟨S²⟩_in_ωB97M-V": 0.754}], "run_times": ["search over shapes, conformers and spins, with the learned potential OrbMol-v2, 3 runs (14 to 29 atoms): 17 to 133 s each on 4 vCPUs (AMD EPYC, Intel Xeon).", "PBE0-D3(BJ) relaxations and vibrations, in the DFT code (29 atoms): 204 s on 16 vCPUs (AMD EPYC).", "single points in four functionals, with PBE0's charges and bond orders, in the DFT code (29 atoms): 94 s on 16 vCPUs (AMD EPYC).", "PBE0-D3(BJ) relaxations and vibrations, in the DFT code, 2 runs (14 to 15 atoms): 50 to 111 s each on 4 vCPUs (AMD EPYC).", "single points in four functionals, with PBE0's charges and bond orders, in the DFT code, 2 runs (14 to 15 atoms): 85 to 94 s each on 4 vCPUs (AMD EPYC).", "CCSD(T) in a triple-zeta basis, and MP2 in a quadruple-zeta one, in the DFT code (29 atoms): 35 s on one H200.", "CCSD(T) in a triple-zeta basis, and MP2 in a quadruple-zeta one, in the DFT code, 2 runs (14 to 15 atoms): 158 to 242 s each on 16 vCPUs (AMD EPYC).", "PBE0-D3(BJ) single points of the two unrelaxed fragments, in the DFT code (14 atoms): 11 s on 8 vCPUs (AMD EPYC)."]}